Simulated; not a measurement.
{"formula": "BaPd5Ge3", "space_group": "Cmcm", "property": "Bader charges", "method": {"name": "r²SCAN, with Bader's analysis of the density", "program": "our DFT code", "known_error": "In our tests on over 100 crystals, our DFT code's and VASP's mean charges of an element differed by 0.01 e in the median, and by about 0.3 e at most, in perchlorates, where our DFT code's match a calculation with all the electrons."}, "notes": ["Sites are numbered by element in the order of the structure's list, and are given only where an element's atoms differ by 0.05 e or more.", "A Bader charge is not an oxidation state: in a salt it's usually smaller, and in an alloy it also counts how the atoms share the space.", "Our own script averages the atoms' charges, and gives any maximum of the density on a bond between two like atoms of a non-metal or metalloid to those atoms.", "Electrons between the atoms, as in an electride, count as an atom's unless the density has a maximum there."], "values": {"mean_charges_e": {"Ba": 1.33, "Pd": -0.38, "Ge": 0.2}, "charges_of_unlike_sites_e": {"Pd1": -0.33, "Pd2": -0.38, "Pd3": -0.41, "Ge1": 0.13, "Ge2": 0.23}, "mean_basin_volumes_Å3": {"Ba": 26.2, "Pd": 18.7, "Ge": 16.6}}, "structure": {"cell": {"a": 3.982, "b": 13.08, "c": 12.999}, "sites": [["Ba", "4c", 0, 0.1586, 0.25], ["Pd", "4a", 0, 0, 0], ["Pd", "8f", 0, 0.1995, 0.568], ["Pd", "8f", 0, 0.4472, 0.1443], ["Ge", "4c", 0, 0.8878, 0.25], ["Ge", "8f", 0, 0.3816, 0.5362]], "relaxed_in": "r²SCAN", "starting_structure": "a calculated one from the Alexandria database"}, "ground_state": {"method": "r²SCAN", "program": "our DFT code", "energy_above_hull_meV_per_atom": 0, "magnetic_order": "none"}, "run_times": {"this_property": ["Our DFT code, r²SCAN single point with Bader charges (18 atoms, 324 k-points): 24 s on 16 vCPUs (AMD EPYC)."]}}